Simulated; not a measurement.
{"formula": "CaPa2F11", "space_group": "Ibam", "property": "magnetic ground state among collinear orders", "method": {"name": "r²SCAN", "program": "dft", "known_error": "On compounds of Ce, Yb and the actinides in our tests, it told rightly whether a magnet has a net moment or is an antiferromagnet in 29 of 41, and gave moments to 30 of 43 that have no magnetic order. Its competing phases and elements may have used any of our builds. Put on one zero, their energies agreed within 0.13 meV per atom in nine of ten, but about one magnetic run in fifty ended in another state."}, "notes": ["The moments are spins alone, and a site's is that within a sphere whose radius is about 0.4 of its atom's shortest bond.", "The values with spin–orbit coupling rest on a further run, with no atom moved and the spins started along c. All the others leave it out.", "The polarisation is averaged over about 0.1 eV.", "Few compounds of Pa have been made, so a missing competing phase is likelier than usual.", "A partly filled 5f shell has several states in r²SCAN, and a calculation can end in one that is up to 0.1 eV per atom above the lowest, with another gap and another ranking of the magnetic orders.", "The moments on protactinium are the spins alone, without the orbital moment, which opposes the spin and is usually as large or larger. The real moments on protactinium, and their order, may be quite different, or they may vanish.", "r²SCAN can give a metal moments that are too large, or that the real one lacks, and can choose the wrong order."], "caution": "Some of these results are doubtful; see the notes after them.", "structure": {"cell": {"a": 8.492, "b": 10.401, "c": 10.954}, "sites": [["Ca", "4a", 0, 0, 0.25], ["Pa", "8j", 0.1508, 0.3175, 0], ["F", "4d", 0.5, 0, 0], ["F", "8j", 0.1271, 0.7117, 0], ["F", "16k", 0.0945, 0.1801, 0.1399], ["F", "16k", 0.2233, 0.0742, 0.3647]], "relaxed_in": "r²SCAN", "starting_structure": "a calculated one from the Alexandria database"}, "values": {"magnetic_order": "ferromagnetic", "kind_of_order_is_decided_in_this_method": false, "net_moment_μB_per_formula_unit": 1.0, "magnetisation_T": 0.048, "site_moments_μB": {"Pa": 0.4}, "spin_polarisation_at_fermi_level_percent": 100, "whole_band_gap_of_the_insulating_spin_eV": 5.81, "with_spin_orbit": {"sizes_of_spin_moments_μB": {"Pa": 0.33}, "net_spin_moment_μB_per_formula_unit": 0.84}, "without_it_on_the_same_k_points": {"sizes_of_spin_moments_μB": {"Pa": 0.4}, "net_spin_moment_μB_per_formula_unit": 1.0}, "list_of_orders": [{"order": "parallel spins", "energy_meV_per_magnetic_atom": 0}, {"order": "spins opposed in none of the Pa–Pa pairs at 4.47 Å, none at 4.58 Å and all at 5.90 Å", "energy_meV_per_magnetic_atom": 0.0}, {"order": "spins opposed in all of the Pa–Pa pairs at 4.47 Å, none at 4.58 Å and none at 5.90 Å", "energy_meV_per_magnetic_atom": 1.6}, {"order": "spins opposed in all of the Pa–Pa pairs at 4.47 Å, none at 4.58 Å and all at 5.90 Å", "energy_meV_per_magnetic_atom": 1.6}, {"order": "spins opposed in all of the Pa–Pa pairs at 4.47 Å, all at 4.58 Å and all at 5.90 Å", "energy_meV_per_magnetic_atom": 19.1}]}, "ground_state": {"method": "r²SCAN", "program": "dft", "energy_above_hull_meV_per_atom": 36}, "notes_on_the_results": {"notes": ["By their coarse meshes of k-points, the list's energies can be several meV off.", "The magnetic order is undecided, since the lowest states are too close to rank with confidence. One of them has opposed spins and no net moment, and the values are for another. The pairs that F bridges at over 140° are Pa–F–Pa at 4.47 Å (157°) and 4.58 Å (180°).", "This is the lowest state found from 11 collinear starts. The list's distances and energies, per Pa, are from rougher runs with fewer k-points, on the structure relaxed from parallel spins. With the full k-points, and relaxed only where that promised a gain, the best other state lies within 0.1 meV per Pa of it. The list leaves out further states, from +9.1 up.", "The ground state's Fermi level lies about 0.1 eV above a gap of about 4.8 eV, with 2 electrons between them for every 28 atoms, and less than 0.1 eV below a gap of about 0.7 eV, with 2 holes between them for every 28 atoms. It is a half-metal, with its gap in the minority spin. r²SCAN puts the filled 5f levels of protactinium too high and the empty ones too low, which can close a gap, and then makes its magnetic order and spin polarisation unreliable. Such salts are usually insulators, so the real crystal may well have a gap."]}}